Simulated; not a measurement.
{"material": "amorphous As₁₃Se₈₇", "family": "selector and phase-change alloys", "design": {"base": "Se", "second": "As", "second_percent": 13, "third": null, "third_percent": 0, "fourth": null, "fourth_percent": 0}, "nominal_atomic_percent": {"As": 13.0, "Se": 87.0}, "method": "A learned potential (a NEP) cooled 6 melts of about 100 atoms (starting temperature 1200 K) at 0.7 K/ps, under 0.3 GPa, and another, PET-MAD, annealed them. r²SCAN+rVV10 then relaxed each glass's atoms and volume at 0 K. The melts were cooled under a load, which was chosen to bring six trial glasses near their measured densities. So fast a quench leaves more disorder than a real glass has, and the composition may really crystallise or unmix. VASP then calculated the cells in r²SCAN+rVV10 at one k-point, without spin. A cell counts as relaxed if no force is over 0.15 eV/Å. A learned potential proposes how the ions follow a strain or a field, and directions in which it slides are pinned. That can leave one cell's modulus a fifth too high. The moduli are Voigt's averages, an upper bound. Neighbours are counted within 0.4 Å of the sum of their covalent radii but not across four-membered rings, and their means are over the atoms. The mean bond length averages each kind of bond's median. The formation energy is from the elements' crystals and molecules, whose runs had their own cutoff and k-meshes, with no correction. The electrons' responses are plain r²SCAN's. The spectrum is of independent electrons on a finer mesh, with the empty bands raised by HSE06's shift. Tauc's line is fitted where α is 100,000 to 400,000 per cm. The index is at 1550 nm, from that spectrum alone. The index leaves out the defects' absorption, below the Tauc gap or under 0.25 eV in r²SCAN. A nearly gapless cell's index can be a fifth from the others'.", "check_against_measurements": {"summary": "Against measurements on chalcogenide films and glasses, this method's mean error, and its root-mean-square error in a change, were: density 3% low and 4% (32 cases, and 1 with no value); Young's modulus 14% low and 20% (32 cases); index 7% high and 11% (18 cases); dielectric constant κ 4% high and 24% (8 cases, and 2 with no value); Tauc gap 22% low and 29% (27 cases). Over amorphous materials of all sorts, they were 1% high and 2% for 50 bond lengths, and 1% high and 13% for 53 coordination numbers. Between like materials the Tauc gap did no better than predicting no change. There were too few cases to judge dielectric constant κ. No formation energy or thermal conductivity was compared.", "properties": {"density": {"bar": "met", "least_change_taken_as_resolved": "10%"}, "Young's modulus": {"bar": "missed, with an error in a change of 20%, against a bar of 13% and 44% for predicting no change", "least_change_taken_as_resolved": "22%"}, "refractive index": {"bar": "missed, with an error in a change of 11%, against a bar of 3.5% and 22% for predicting no change", "least_change_taken_as_resolved": "13%"}, "mean bond length": {"bar": "missed, with an error in a change of 2.7% among films, against a bar of 2% and 22% for predicting no change", "least_change_taken_as_resolved": "4%"}, "mean coordination number": {"bar": "missed, with an error in a change of 13% (15% among films), against a bar of 10% and 69% for predicting no change", "least_change_taken_as_resolved": "17%"}}, "failed": {"Tauc gap, between like materials": "an error in a change of 29%, against a bar of 9% and 24% for predicting no change"}}, "density_g_per_cm3": {"mean": 4.272, "standard_error": 0.021, "cells": 6}, "youngs_modulus_gpa": null, "refractive_index": null, "static_dielectric_constant": {"mean": 10.485, "standard_error": 1.769, "cells": 2}, "tauc_gap_ev": {"mean": 1.369, "standard_error": 0.055, "cells": 4}, "mean_coordination": {"mean": 2.133, "standard_error": 0.007, "cells": 6}, "mean_bond_length_angstrom": {"mean": 2.382, "standard_error": 0.002, "cells": 6}, "formation_energy_ev_per_atom": {"mean": 0.055, "standard_error": 0.002, "cells": 6}, "reuss_lower_bound_on_youngs_modulus_gpa": null, "neighbours": {"As": {"Se": {"number": 3.038, "median_distance_angstrom": 2.428}}, "Se": {"As": {"number": 0.452, "median_distance_angstrom": 2.428}, "Se": {"number": 1.546, "median_distance_angstrom": 2.355}}}, "spectrum": {"note": "Near and below the gap it includes the defect states that so fast a quench leaves. There one cell's transition can dominate, and so coarse a mesh can exaggerate it.", "photon_energy_ev": [0.4, 0.9, 1.4, 1.9, 2.4, 2.9, 3.4, 3.9, 4.4], "epsilon_2": [0.0, 1.211, 0.614, 1.709, 4.924, 7.126, 8.324, 8.764, 8.208]}, "each_cells_hse06_gap_between_levels_at_gamma_ev": null, "hse06_shift_of_the_spectrum_ev": 0.542, "each_cells_refractive_index": [2.715, 2.838, 2.759, null], "notes_on_the_results": {"why_null": "Values of refractive_index and each_cells_refractive_index that aren't known to be sound are left out. Values of each_cells_hse06_gap_between_levels_at_gamma_ev, youngs_modulus_gpa and reuss_lower_bound_on_youngs_modulus_gpa that aren't known to be sound are left out.", "remarks": ["Cell 3 gave no response to a field. Its ε∞ was very uneven or far too large, as a level in the gap can make it, and is left out.", "Cell 4 gave no response to a field. Its gap in r²SCAN is under 0.25 eV on the spectrum's finer mesh, which is too narrow for a finite field, and its response is left out.", "HSE06's highest filled and lowest empty levels at Γ may be a defect's.", "HSE06's shift is how much further apart it puts the six levels on each side of the gap, on average, than r²SCAN does.", "Tauc's line is fitted to the cells' mean r²SCAN spectrum of independent electrons, raised by HSE06's shift, where α is 100,000 to 400,000 cm⁻¹.", "The cells that have a spectrum have a mean density of 4.303 g/cm³."]}, "run_times": ["melt and quench on a learned NEP in LAMMPS, and an anneal on PET-MAD-S 1.6, 6 runs (97 to 104 atoms): 634 to 1,070 s each on 4 vCPUs (AMD EPYC, Intel Xeon).", "r²SCAN+rVV10 relaxation in VASP, 6 runs (97 to 104 atoms): 883 to 2,355 s each on 16 vCPUs (AMD EPYC, Intel Xeon).", "r²SCAN response to a field in VASP, 4 runs (97 to 104 atoms): 2,349 to 4,725 s each on 16 vCPUs (AMD EPYC, Intel Xeon).", "r²SCAN+rVV10 force constants in VASP, 4 runs (97 to 104 atoms): 482 to 863 s each on 16 vCPUs (AMD EPYC, Intel Xeon).", "r²SCAN+rVV10 elastic constants in VASP, 6 runs (97 to 104 atoms): 989 to 1,861 s each on 16 vCPUs (AMD EPYC, Intel Xeon).", "HSE06 levels in VASP, 4 runs (97 to 104 atoms): 158 to 245 s each on 16 vCPUs (AMD EPYC).", "r²SCAN optical spectrum in VASP, 4 runs (97 to 104 atoms): 459 to 831 s each on 16 vCPUs (AMD EPYC, Intel Xeon)."]}